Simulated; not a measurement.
{"formula": "LaVF6", "space_group": "Fm-3m", "property": "magnetic ordering temperature, exchange couplings and magnons", "method": {"name": "r²SCAN+U (U = 1 eV on V) fit to collinear orders' energies, with a classical Monte Carlo", "program": "The DFT code and UppASD 6.0.2", "known_error": "On oxides and fluorides with a U it was mostly too low, and came within a quarter of the measured ordering temperature for 7 of 9 in our first test but only 1 of 11 in a second, where it gave 0.1 to 2 times the measured one, and it was far too high for a ferromagnetic iodide."}, "notes": ["These values belong to the calculated collinear order, which may well not be the real one, and another order would have others.", "The couplings are from the energies of collinear orders, with the relaxed crystal held. 14 runs were made, in cells of up to 32 atoms. The k-meshes have 48 to 108 points.", "The model leaves out anisotropy, which can hold a collinear order against a small gain.", "The Curie–Weiss temperature is much rougher than an ordering temperature, and can have the wrong sign where couplings compete.", "A coupling's neighbours are the number of such pairs that an atom of its first site has, on average.", "With the same couplings, quantum spins S would have mean-field and Curie–Weiss temperatures (S + 1)/S times as large as these classical ones.", "With a U the couplings and magnons may still be too strong. Classical spins order too low, which can hide that in the temperature.", "The remaining notes are on the crystal's structure and ground state.", "In our tests on five chlorides and bromides, the gap in r²SCAN with a U was up to 1.5 eV too narrow. We have tested no fluoride, whose gap may be several eV too narrow.", "r²SCAN+U can choose the wrong magnetic order, or give one to a crystal that really has none."], "caution": "Some of these results are doubtful; see the notes after them.", "values": {"curie_temperature_K": null, "mean_field_temperature_K": null, "curie_weiss_temperature_K": -1.1, "model_keeps_the_order": false, "magnon_bandwidth_meV": null, "mean_spins_with_what_they_induce_μB": {"V": 2.0}, "chief_couplings": [{"pair": "V–V", "distance_Å": 6.04, "neighbours": 12, "J_meV": -0.02}, {"pair": "V–V", "distance_Å": 8.55, "neighbours": 6, "J_meV": -0.01}]}, "structure": {"cell": {"a": 8.547}, "sites": [["La", "4a", 0, 0, 0], ["V", "4b", 0.5, 0.5, 0.5], ["F", "24e", 0.2728, 0, 0]], "relaxed_in": "r²SCAN+U (U = 1 eV on V)", "starting_structure": "a calculated one from the Alexandria database"}, "ground_state": {"method": "r²SCAN+U", "program": "dft", "energy_above_hull_meV_per_atom": 93, "magnetic_order": "ferromagnetic", "kind_of_order_is_decided_in_this_method": false}, "notes_on_the_results": {"notes": ["They are fitted to E = −Σ J e·e over pairs of unit vectors, so a positive J favours parallel spins. There are 3 couplings, out to 8.5 Å, which take in those of longer bonds. The fit misses the energies by 0.00 meV per spin, where those energies span 0.19 meV per spin. Its orbitals' filling has less symmetry than its atoms, so pairs that only the atoms' symmetry relates have couplings of their own, and the spins' order is given its best orientation to the orbitals. The model keeps that filling at every temperature. One of the orders lies 0.19 meV per spin below the calculated order.", "All of one atom's couplings add up to: V −0.29 meV.", "Cooled in UppASD, the model ends in another collinear order, 0.19 meV per spin below this order. In that state the V–V pairs at 6.04 Å that are parallel in this order have a mean cosine of 0.00, and the V–V pairs at 8.55 Å that are parallel in this order have a mean cosine of −1.00.", "In a classical Monte Carlo (UppASD) the cooled state orders at 0.21 K, against 0.37 K in mean field. Since that state isn't the collinear order that was calculated, neither of its temperatures is given as a value.", "The remaining notes are on the crystal's structure and ground state.", "The magnetic order is undecided, since the lowest states are too close to rank with confidence.", "The gap depends on the order: in r²SCAN+U and on the same k-points, another state, with opposed spins and no net moment, has a gap that is 0.09 eV wider."]}, "run_times": {"this_property": ["r²SCAN+U single point, 14 runs (spin-polarised): from 4 s (16 atoms, 108 k-points) to 2.0 min (32 atoms, 48 k-points) on 16 vCPUs (Intel Xeon), summing to 6.3 min.", "UppASD, classical Heisenberg Monte Carlo temperature scan with the model's ground state (1 spin and 9 couplings per cell, supercells of some thousands of spins): 30 s on 16 vCPUs (AMD EPYC).", "Together these used 1.8 vCPU-hours."]}}